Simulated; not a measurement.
{"formula": "Cr2CoIr5", "space_group": "Amm2", "property": "magnetic ordering temperature, exchange couplings and magnons", "method": {"name": "r²SCAN linear response, with a classical Monte Carlo", "program": "The DFT code and UppASD 6.0.2"}, "notes": ["The spins are turned slightly, with all the electrons free to relax, and the energy is mapped on E = −Σ J e·e over pairs of unit vectors, so a positive J favours parallel spins.", "The Curie–Weiss temperature is much rougher than an ordering temperature, and can have the wrong sign where couplings compete.", "A coupling's neighbours are the number of such pairs that an atom of its first site has, on average.", "An element's sites are numbered as they come in the structure.", "The values leave out spin–orbit coupling.", "The remaining notes are on the crystal's structure and ground state.", "r²SCAN puts the magnetic metals Cr, Fe and Co too low in energy beside many of their compounds, so one that has been made can seem unstable, most of all where that element is among its competing phases.", "r²SCAN can give a metal moments that are too large, or that the real one lacks, and can choose the wrong order."], "caution": "Some of these results are doubtful; see the notes after them.", "structure": {"cell": {"a": 4.281, "b": 5.412, "c": 9.265}, "sites": [["Cr", "2a", 0, 0, 0], ["Cr", "2b", 0.5, 0, 0.3311], ["Co", "2a", 0, 0, 0.4985], ["Ir", "2b", 0.5, 0, 0.8321], ["Ir", "4d", 0, 0.2487, 0.2513], ["Ir", "4e", 0.5, 0.2467, 0.5783]], "relaxed_in": "r²SCAN", "starting_structure": "a calculated one from the Open Quantum Materials Database"}, "values": {"curie_temperature_K": 710, "mean_field_temperature_K": 890, "curie_weiss_temperature_K": -526, "model_keeps_the_order": true, "magnon_bandwidth_meV": 455, "spin_wave_stiffness_meV_Å2": 5080, "exchange_stiffness_pJ_per_m": 15, "mean_spins_with_what_they_induce_μB": {"Cr1": 1.39, "Cr2": 1.55, "Co": 2.16}, "chief_couplings": [{"pair": "Cr2–Co", "distance_Å": 2.64, "neighbours": 2, "spins": "opposed", "J_meV": -47.9}, {"pair": "Cr1–Co", "distance_Å": 2.71, "neighbours": 2, "spins": "opposed", "J_meV": -26.7}, {"pair": "Cr1–Co", "distance_Å": 5.06, "neighbours": 4, "spins": "opposed", "J_meV": -14.0}, {"pair": "Cr1–Cr2", "distance_Å": 3.74, "neighbours": 2, "spins": "parallel", "J_meV": -1.6}, {"pair": "Cr1–Cr2", "distance_Å": 3.79, "neighbours": 4, "spins": "parallel", "J_meV": 4.6}, {"pair": "Cr1–Cr1", "distance_Å": 5.36, "neighbours": 4, "spins": "parallel", "J_meV": 14.6}, {"pair": "Cr2–Cr2", "distance_Å": 5.36, "neighbours": 4, "spins": "parallel", "J_meV": 18.1}, {"pair": "Co–Co", "distance_Å": 5.41, "neighbours": 2, "spins": "parallel", "J_meV": 12.7}]}, "ground_state": {"method": "r²SCAN", "program": "dft", "energy_above_hull_meV_per_atom": 56, "magnetic_order": "ferrimagnetic"}, "notes_on_the_results": {"notes": ["In this calculation it is a metal. The moments on Ir1 (0.32 μB), Ir2 (0.37 μB) and Ir3 (0.36 μB) count as induced, and not as spins. Induced moments are by Hirshfeld's partitioning.", "All of one atom's couplings add up to: Cr1 +191, Cr2 +225, Co +266 meV. In such a sum each counts as positive where it favours this order. The model fades them out between 12 and 24 Å, and each sum is of the faded ones, though the chief couplings are given whole. In the model, parallel spins lie 172 meV per spin above this order, with the structure held.", "In the model this order is stable against every small turn, so no spiral, canting or other order lies lower.", "Couplings that oppose this order cancel 32% of those that favour it. The Monte Carlo's figure is sensitive to errors in that share. In a ferrimagnet the Curie–Weiss temperature describes only the susceptibility far above the transition, and says little about the transition itself.", "The magnons are from linear spin-wave theory without anisotropy. Their stiffness is the geometric mean of three principal values that run from 3100 to 9800 meV Å². The higher magnons would be broadened by the electrons' spin flips.", "The response is on a k-mesh of 972 points, with a smearing of 0.1 eV.", "A metal's distant couplings converge slowly. In our test on 142 metals of up to 16 atoms, by the force theorem, a k-mesh 1.5 times as fine, with the couplings faded out by 36 Å, changed the mean-field temperature by a median 1%. It changed those stiffnesses and magnon speeds that we would give as values by a median 3%, and one in ten by over 14%, and it reversed the order's stability against small turns in 9 of the metals."]}, "run_times": {"this_property": ["r²SCAN single point (8 atoms, 175 k-points, spin-polarised, light settings): 22 s on 4 vCPUs (AMD EPYC).", "r²SCAN single point with exchange couplings (8 atoms, 972 k-points, spin-polarised): 13 min on 16 vCPUs (Intel Xeon).", "UppASD, classical Heisenberg Monte Carlo temperature scan with the model's ground state and spin waves (3 spins and 2,451 couplings per cell, supercells of some thousands of spins): 5.7 min on 4 vCPUs (AMD EPYC).", "Together these used 4.0 vCPU-hours."]}}